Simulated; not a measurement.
{"formula": "GeSb2Te4", "space_group": "R3m", "property": "point defect", "of": {"defect": "interstitial H"}, "method": {"name": "HSE06 supercell at one k-point, with the atoms held where r²SCAN+rVV10 left them after a search in PBEsol, and corrected for its size", "program": "VASP 6.6.1, with our DFT code for the band gap and the permittivities, our DFT code for the step to the valence-band top, and pydefect 0.10.1 for the correction", "known_error": "This sort of defect wasn't checked systematically, but donors' levels deeper than 0.1 eV were 0.3 eV from measured ones on average, and anion vacancies' 0.5 eV. Any check of this hybrid's levels against measurement, here or in the notes, used r²SCAN's step from the supercell's highest filled level to the valence-band top. None was repeated with the hybrid's own step, which is used here. That step is calculated in our DFT code, and is taken to be the same in VASP. At its one k-point the perfect supercell has relaxed to a structure that differs by 0.06 Å (root mean square) from the crystal's own cell. The band edges are that cell's, and the supercell's may differ, so the levels' places in the gap are less sure."}, "notes": ["Charges from +1 to −1 were calculated, in a supercell of 49 atoms whose images lie 11.2 Å apart. There, at one mean-value k-point, away from Γ, VASP relaxed eleven defect structures with PBEsol, and then, with r²SCAN+rVV10, the best at each charge that the defect held. A relaxation stops, often at its first step in the second functional, once it is predicted to gain under 4 meV more in the first or 8 meV in the second, and that gain is counted. One that runs out of steps may have up to 50 meV left. The size correction (after Kumagai and Oba) uses a static permittivity of 23 to 141 by axis, from our DFT code's perturbation theory with r²SCAN. That functional gives this crystal a direct gap of only 0.33 eV, so the permittivity is a rough one, from a coarse k-mesh that avoids the points of high symmetry.", "Only its likeliest places were calculated, so a lower one may have been missed. Only the nearest neighbours are listed, so longer bonds may be left out.", "The remaining notes are on the crystal's structure and ground state.", "Without spin–orbit coupling, a narrow gap in r²SCAN+rVV10 of a compound of Sb, Te, Hg or Tl can be too wide as well as too narrow.", "With spin–orbit coupling a gap in r²SCAN+rVV10 is usually too narrow, so it needn't be nearer the real one than the gap without."], "caution": "Some of these results are doubtful; see the notes after them.", "structure": {"cell": {"a": 4.223, "c": 42.779}, "sites": [["Ge", "3a", 0, 0, 0], ["Sb", "3a", 0, 0, 0.2422], ["Sb", "3a", 0, 0, 0.4816], ["Te", "3a", 0, 0, 0.1081], ["Te", "3a", 0, 0, 0.3663], ["Te", "3a", 0, 0, 0.6164], ["Te", "3a", 0, 0, 0.8624]], "relaxed_in": "r²SCAN+rVV10", "starting_structure": "a calculated one from the Materials Project"}, "values": {"host_band_gap_eV": 0.4, "stable_charges": [1, -1], "further_charges_may_be_stable": true, "transition_levels": [{"charges": "+1/-1", "above_valence_band_eV": 0.1, "below_conduction_band_eV": 0.3}]}, "ground_state": {"method": "r²SCAN+rVV10", "program": "our DFT code", "energy_above_hull_meV_per_atom": 17, "magnetic_order": "none"}, "notes_on_the_results": {"notes": ["VASP then ran HSE06 on two of the defect's structures and on the perfect cell, with the atoms held. Those are the states that were stable in r²SCAN or might become so, and the hybrid hasn't tested any other charge. The valence-band top is the perfect cell's highest level, moved by HSE06's own step from its k-point to the true top, and the gap of 0.4 eV is HSE06's by our DFT code. Spin–orbit coupling is left out, and may narrow that gap by up to a few tenths of an eV. The step from the perfect cell's highest filled level to the valence-band top is 0.42 eV, by two HSE06 runs in our DFT code on r²SCAN+rVV10's structures: the perfect supercell at its one k-point, and the crystal's own cell on a k-mesh. Having only one k-point shifts that level, usually downwards through the exact exchange, and counting the step from it cancels that error.", "As the Fermi level rises through the gap, the defect's charge goes from +1 to −1. (+1/−1) lies 0.10 eV above the valence-band top and 0.30 eV below the conduction-band bottom. It takes more than one electron at once, but there the charge 0 lies 0.10 eV higher by a hydrogen-like estimate, so near that a negative U isn't shown.", "Counting from the valence-band top, the study from r²SCAN+rVV10's energies, in the same gap, has (+1/−1) at 0.05 eV.", "At a charge of +1, it has 1 Te at 1.69 Å. At a charge of −1, it has 1 Te at 1.75 Å.", "The level (+1/−1) lies so near the valence-band top that the charge +1 may not be stable.", "The remaining notes are on the crystal's structure and ground state.", "The crystal's relaxation moved far from the starting structure.", "Another structure of this formula, one from Alexandria in space group R-3m, lies 9 meV per atom below the crystal."]}, "run_times": {"this_property": ["Our DFT code, r²SCAN single point, 2 runs (7 atoms): 5 s (49 k-points) and 11 s (196 k-points) on 4 vCPUs (AMD EPYC).", "Our DFT code, r²SCAN single point with band energies, 7 runs (7 atoms): from 9 s (100 k-points, bands at 4 k-points) to 18 s (121 k-points, bands at 88 k-points) on 4 vCPUs (AMD EPYC), summing to 84 s.", "Our DFT code, HSE06 single point with band energies, 2 runs (7 atoms, 100 k-points): 30 min (bands at 3 k-points) and 34 min (bands at 5 k-points) on 16 vCPUs (AMD EPYC).", "Our DFT code, r²SCAN DFPT permittivity and Born charges with their ground state (7 atoms, 49 k-points): 7.0 min on 4 vCPUs (AMD EPYC).", "Our DFT code, r²SCAN DFPT Γ-point phonons with their ground state (7 atoms, 49 k-points): 7.3 min on 16 vCPUs (AMD EPYC).", "pydefect, finite-size charge corrections, 13 runs: 2 to 3 s each on 4 vCPUs, summing to 32 s.", "Our DFT code, HSE06 single point of the perfect supercell for the step to the valence-band top (49 atoms, 1 k-point): 88 s on 16 vCPUs (Intel Xeon).", "Our DFT code, HSE06 single point with band edges for the step to the valence-band top (7 atoms, 98 k-points): 51 s on 16 vCPUs (Intel Xeon).", "Its runs, timed or not, include those on the perfect crystal, and the semilocal search for the defect's structures."]}}